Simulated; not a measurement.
{"formula": "Ag2CO3", "space_group": "P2_1/m", "property": "Seebeck coefficient against doping and temperature", "of": {"carriers": "holes"}, "method": {"name": "Boltzmann equation at a constant relaxation time, on r²SCAN's bands with spin–orbit coupling", "program": "The DFT code and BoltzTraP2 26.3.1", "known_error": "In our tests on 18 doped crystals with gaps under 1 eV in r²SCAN, it missed 76 measured coefficients by 24 μV/K in the median, and nine in ten by under 100. Our checks add no k-points between the lines that a note describes, so a value can occasionally be off by several times what they show, above all where many bands cross near an edge, as in a supercell."}, "notes": ["Each mass is that of one parabolic band with as many holes and the same conductivity or Seebeck coefficient. Those are of the holes alone, and count the undoped crystal's own among them.", "While one sign of carrier conducts, the coefficient depends on how the relaxation time changes with energy, and not on its length. The second set of values has scattering in proportion to the density of states, which in doped crystals missed measurements by more, nearly always falling short, and sometimes had the wrong sign.", "Doping only moves the Fermi level in the static crystal's bands, which is crude at 10²¹ per cm³. Phonon drag and polarons are left out, and whether the crystal can be so doped or so heated isn't calculated.", "The remaining notes are on the crystal's structure and ground state.", "r²SCAN puts Cu's and Ag's filled d levels too high, so such a compound's gap is typically 0.8 to 1.5 eV too narrow, and can close."], "caution": "Some of these results are doubtful; see the notes after them.", "structure": {"cell": {"a": 3.181, "b": 9.642, "c": 4.904, "beta": 93.62}, "sites": [["Ag", "4f", 0.236, 0.0716, 0.2007], ["C", "2e", 0.797, 0.25, 0.7148], ["O", "2e", 0.9738, 0.25, 0.9603], ["O", "4f", 0.2906, 0.6348, 0.4068]], "relaxed_in": "r²SCAN", "starting_structure": "a measured one from the Crystallography Open Database"}, "values": {"net_doping_per_cm3": [1e+18, 1e+19, 1e+20, 1e+21], "seebeck_coefficient_microvolt_per_K": {"300 K": [638, 440, 249, 84], "600 K": [710, 522, 325, 136], "900 K": [76, 514, 364, 170]}, "seebeck_coefficient_with_scattering_by_density_of_states_microvolt_per_K": {"300 K": [579, 382, 197, 75], "600 K": [626, 488, 294, 122], "900 K": [-369, 321, 339, 154]}, "seebeck_coefficient_by_axis_microvolt_per_K": {"best conducting": {"300 K": [637, 440, 248, 83], "600 K": [714, 521, 324, 134], "900 K": [16, 508, 367, 174]}, "second": {"300 K": [null, 442, 250, 85], "600 K": [709, 524, 327, 138], "900 K": [279, 533, 361, 166]}, "third": {"300 K": [null, null, null, null], "600 K": [null, null, null, null], "900 K": [null, null, null, null]}}, "conductivity_over_relaxation_time_1e18_per_ohm_m_s": {"300 K": [0.023, 0.23, 2.3, 22], "600 K": [0.022, 0.22, 2.2, 21], "900 K": [0.082, 0.22, 2.1, 20]}, "conductivity_over_relaxation_time_by_axis_1e18_per_ohm_m_s": {"best conducting": {"300 K": [0.035, 0.35, 3.4, 33], "600 K": [0.033, 0.33, 3.3, 31], "900 K": [0.13, 0.33, 3.1, 31]}, "second": {"300 K": [null, 0.33, 3.3, 32], "600 K": [0.032, 0.32, 3.2, 31], "900 K": [0.094, 0.33, 3.1, 30]}, "third": {"300 K": [null, null, null, null], "600 K": [null, null, null, null], "900 K": [null, null, null, null]}}, "undoped_seebeck_coefficient_microvolt_per_K": {"600 K": -160, "900 K": -110}, "undoped_seebeck_coefficient_with_scattering_by_density_of_states_microvolt_per_K": {"600 K": -622, "900 K": -429}, "undoped_seebeck_coefficient_by_axis_microvolt_per_K": {"best conducting": {"600 K": -245, "900 K": -163}, "second": {"600 K": 136, "900 K": 97}, "third": {"600 K": null, "900 K": null}}, "undoped_conductivity_over_relaxation_time_1e18_per_ohm_m_s": {"600 K": 0.0035, "900 K": 0.085}, "undoped_conductivity_over_relaxation_time_by_axis_1e18_per_ohm_m_s": {"best conducting": {"600 K": 0.0059, "900 K": 0.14}, "second": {"600 K": 0.0036, "900 K": 0.087}, "third": {"600 K": null, "900 K": null}}, "undoped_carriers_of_each_sign_per_cm3": {"600 K": 5.9e+16, "900 K": 1.5e+18}, "fermi_level_below_the_valence_band_top_eV": {"300 K": [-0.12, -0.06, 0.0, 0.11], "600 K": [-0.3, -0.19, -0.06, 0.1], "900 K": [-0.45, -0.32, -0.14, 0.07]}, "conductivity_mass_in_electron_masses": {"300 K": [1.2, 1.2, 1.2, 1.3], "600 K": [1.3, 1.3, 1.3, 1.3], "900 K": [1.3, 1.3, 1.3, 1.4]}, "seebeck_mass_in_electron_masses": {"300 K": [3.1, 3.1, 3.1, 2.9], "600 K": [2.9, 2.9, 2.9, 2.7], "900 K": [2.6, 2.6, 2.6, 2.4]}, "highest_power_factor_over_relaxation_time_1e10_W_per_m_K2_s": {"300 K": 19, "600 K": 40, "900 K": 59}, "doping_at_that_power_factor_per_cm3": {"300 K": 4e+20, "600 K": 7e+20, "900 K": 1e+21}, "seebeck_coefficient_at_that_power_factor_microvolt_per_K": {"300 K": 143, "600 K": 163, "900 K": 170}, "gap_of_these_bands_eV": 0.81}, "ground_state": {"method": "r²SCAN", "program": "dft", "energy_above_hull_meV_per_atom": 0, "magnetic_order": "none"}, "notes_on_the_results": {"notes": ["The undoped crystal's own electrons and holes change the coefficient by 10 μV/K or more up to 10¹⁸ per cm³ at 600 K and up to 10¹⁹ at 900 K, and the second set's often at heavier doping and lower temperature too. Those values hang on the gap, and on giving electrons and holes the same relaxation time. r²SCAN usually makes a gap too narrow. HSE06 gives these bands a gap of 1.87 eV.", "The bands have a gap of 0.81 eV, against a gap of 0.81 eV without spin–orbit coupling.", "Within 0.3 eV of their top, the valence bands have maxima at the zone-boundary point k = (0, 0, 0.5) (one valley). Here k is in the reciprocal axes of the conventional cell. Valleys with a barrier of under 15 meV between them count as one. Where two bands cross, the interpolation can make the crossing look like a valley.", "The sums count the calculated bands' states within 1.2 eV of the band edges, with BoltzTraP2's limit on the Fermi function's argument (fd._FD_XMAX) set to 60. For the second set, our script finds the mean squared velocity at each energy in bins of 0.005 meV, on up to eight randomly shifted k-meshes.", "BoltzTraP2 interpolated the bands from 1,357 k-points that symmetry leaves distinct, and misses further points near the edges by about 1 meV. The crystal's lattice planes lie up to 9.6 Å apart, so each k-point near a band edge was put on a line of 12 across the zone, at right angles to those planes. As a check, the sums were repeated with lines of half as many, and with a Fourier series that is smoother from one line to the next, each time with other random shifts. That changes the given tables of Seebeck coefficients and conductivities by 5% or less, with a coefficient's size taken as at least 86 μV/K and at most 500. Any that it changes by over 5%, or doesn't give, is null, as is an axis's coefficient wherever its conductivity is. So is any mass or power factor that rests on one, or itself changes by over 10%, or whose best doping isn't settled.", "The undoped values hang on the gap, and the coefficient above all on the assumption that electrons and holes have the same relaxation time. At 600 K they hold only for a perfect crystal, since a real one's defects can outnumber so few carriers. At 300 K so few carriers cross the gap that they aren't given.", "The values without an axis are for grains of all orientations side by side. In so low a symmetry the axes are the conductivity's principal ones, which are found anew at each doping and temperature. It can conduct under 5% as well along the third as it does at best, so the coefficient there is of little use, and a few carriers of the other sign can set it.", "The highest power factor is sought among the dopings of 10¹⁷ to 10²¹ per cm³ that give the coefficient the carriers' own sign, and leave the Fermi level within 0.5 eV of the gap. At 900 K it is still rising at one of those limits."]}, "run_times": {"this_property": ["r²SCAN+SOC single point with band energies, 7 runs (12 atoms, 135 k-points): from 48 s (bands at 127 k-points) to 3.8 min (bands at 224 k-points) on 16 vCPUs, summing to 18 min.", "BoltzTraP2, band interpolation and Boltzmann transport, 3 runs (12 atoms, 6 bands): from 14 s (906 irreducible k-points) to 20 s (1,357 irreducible k-points) on 4 vCPUs (AMD EPYC), summing to 52 s.", "BoltzTraP2, band interpolation and search for valleys (12 atoms, 6 bands, 470 irreducible k-points): 3 s on 4 vCPUs (AMD EPYC).", "Together these used 4.8 vCPU-hours."]}}